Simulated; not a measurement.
{"formula": "Ba2CaBi2", "space_group": "Cmc2_1", "property": "refractive index and optical absorption", "method": {"name": "r²SCAN+rVV10 by independent particles, moved to HSE06's gap, without excitons, local fields, phonons or spin–orbit coupling", "program": "dft", "known_error": "In our tests on 54 crystals with direct gaps over 1.2 eV, it missed the refractive index measured below the gap by 3% on average, while Abbe numbers were about a quarter too high, and absorption near the edge was often only half the measured."}, "notes": ["If p, d or f levels of Bi form a band edge, spin–orbit coupling mixes them, which can shrink the spread between polarisations.", "The onsets share the error of HSE06's gap. In our tests on 56 compounds of Tl, Pb or Bi, HSE06 without spin–orbit coupling missed the measured gap by 0.5 eV on average, and was usually too wide.", "Coordinates of k are in the reciprocal axes of the conventional cell.", "The remaining notes are on the crystal's structure and ground state.", "Without spin–orbit coupling, the gap in r²SCAN+rVV10 of a compound of Pb, Bi or Po can be far wider than the real one, as it is in PbTe and Bi₂Te₃.", "With spin–orbit coupling a gap in r²SCAN+rVV10 is usually too narrow, so it needn't be nearer the real one than the gap without."], "caution": "Some of these results are doubtful; see the notes after them.", "values": {"refractive_index_at_long_wavelengths": 2.92, "electronic_permittivity": 8.54, "refractive_index_at_589_nm": 3.88, "refractive_index_at_589_nm_by_polarisation": {"along a": 3.72, "along b": 3.87, "along c": 4.05}, "birefringence_at_long_wavelengths": 0.034, "birefringence_at_589_nm": 0.335, "abbe_number": null, "onset_of_direct_absorption_at_1_per_μm_eV": 1.49, "onset_above_band_gap_eV": 0.13, "onset_of_direct_absorption_at_10_per_μm_eV": 2.16, "direct_absorption_at_589_nm_per_μm": 7.9, "efficiency_of_an_ideal_solar_cell_0.5_μm_thick_by_direct_absorption_percent": 28.1}, "structure": {"cell": {"a": 5.169, "b": 19.292, "c": 8.694}, "sites": [["Ba", "4a", 0, 0.0361, 0], ["Ba", "4a", 0, 0.2018, 0.3338], ["Ca", "4a", 0, 0.404, 0.1521], ["Bi", "4a", 0, 0.1762, 0.7428], ["Bi", "4a", 0, 0.438, 0.7903]], "relaxed_in": "r²SCAN+rVV10", "starting_structure": "a calculated one from the Alexandria database"}, "ground_state": {"method": "r²SCAN+rVV10", "program": "dft", "energy_above_hull_meV_per_atom": 1, "magnetic_order": "none"}, "notes_on_the_results": {"notes": ["Every transition is moved up by 0.24 eV, which makes the least direct gap 1.45 eV, as in HSE06. The band gap in HSE06 is 1.36 eV, and without phonons nothing is absorbed between the two.", "The transition across r²SCAN+rVV10's least direct gap, at the zone-boundary point k = (0, 1, 0), is allowed: its Kane energy 2|p|²/m is 1.67 eV, as a mean over polarisations (5.0 along a, 0.00 along b and 0.00 along c).", "Some polarisation reaches 1 per μm at 1.45 eV, and at 1.74 eV all of them do, a spread of 0.29 eV. By axis, it is first reached at 1.45 eV along a, 1.74 eV along b and 1.61 eV along c.", "Up to 8 eV, the mean ε₂, smoothed, has a peak of 13 at 2.8 eV.", "Light of 589 nm lies above the direct gap, so the index there is the real part of a complex one, which we haven't tested and which can change fast with the wavelength. The mean index rises by 0.1639 from 656 to 486 nm, for an Abbe number of 17.6, which doesn't count, since the crystal absorbs at or near those wavelengths.", "Sunlight (AM1.5G) offers 34.2 mA/cm² above the band gap of 1.36 eV, of which a film 500 nm thick on a mirror, with no reflection at its front, absorbs 28.7 by direct transitions. With only the radiative loss of a perfect absorber with that gap, a film's efficiency would be 28.1%.", "Spin–orbit coupling, which is left out, narrows the least direct gap by 0.39 eV, and may move the onsets by as much. The absorption at 589 nm could then be much stronger. A solar cell's efficiency could be far from this one."]}, "run_times": {"this_property": ["HSE06 single point with band energies (10 atoms, 48 k-points, bands at 1 k-point): 27 s on 32 vCPUs (AMD EPYC).", "r²SCAN+rVV10 single point with independent-particle optics, 2 runs (10 atoms, 48 k-points): 52 s (1 k-point for the optics, 49 empty bands) and 12 min (102 empty bands) on 4 vCPUs (AMD EPYC).", "Together these used 67 vCPU-minutes."]}}